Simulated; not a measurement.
{"formula": "Ca2SiO4", "space_group": "P2_1/c", "property": "point defect", "of": {"defect": "Li on Ca's site", "site": ["Ca", "4e", 0.2952, 0.6562, 0.5688]}, "method": {"name": "HSE06 supercell at one k-point, with the atoms held where r²SCAN left them after a search in PBEsol, and corrected for its size", "program": "VASP 6.6.1, with our DFT code for the band gap and the permittivities, and pydefect 0.10.1 for the correction", "known_error": "Only two deep acceptors' levels were checked, which were 0.06 and 0.13 eV deeper than measured; it binds localised holes less deeply than our study in r²SCAN, by up to 2 eV in the widest gaps."}, "notes": ["Only the nearest neighbours are listed, so longer bonds may be left out.", "The remaining notes are on the crystal's structure and ground state.", "A real form can lie above another if it is made at high pressure or temperature. DFT can also misrank two forms, as r²SCAN puts rutile above anatase, and hcp Co above bcc.", "The gap in r²SCAN is typically 20 to 30% too narrow, by our tests."], "caution": "Some of these results are doubtful; see the notes after them.", "structure": {"cell": {"a": 5.505, "b": 6.738, "c": 10.387, "beta": 117.03}, "sites": [["Ca", "4e", 0.017, 0.0023, 0.2985], ["Ca", "4e", 0.2952, 0.6562, 0.5688], ["Si", "4e", 0.3494, 0.2184, 0.5817], ["O", "4e", 0.1499, 0.1679, 0.1375], ["O", "4e", 0.2752, 0.1704, 0.9271], ["O", "4e", 0.2755, 0.5138, 0.0583], ["O", "4e", 0.3287, 0.7501, 0.3066]], "relaxed_in": "r²SCAN", "starting_structure": "a measured one from the Crystallography Open Database"}, "values": {"host_band_gap_eV": 6.64, "stable_charges": [0, -1], "further_charges_may_be_stable": true, "transition_levels": [{"charges": "0/-1", "above_valence_band_eV": 0.79, "below_conduction_band_eV": 5.85}]}, "ground_state": {"method": "r²SCAN", "program": "our DFT code", "energy_above_hull_meV_per_atom": 14, "magnetic_order": "none"}, "notes_on_the_results": {"notes": ["Charges from +1 to −1 were calculated, in a supercell of 112 atoms whose images lie 11.5 Å apart. There, at one mean-value k-point, away from Γ, VASP relaxed eight defect structures with PBEsol, and then, with r²SCAN, the best at each charge that the defect held. A relaxation stops, often at its first step in the second functional, once it is predicted to gain under 4 meV more in the first or 8 meV in the second, and that gain is counted. One that runs out of steps may have up to 50 meV left. The size correction (after Kumagai and Oba) uses a static permittivity of 11.0 to 13.6 by axis. Of two sites it is on the one that is lowest at a charge of −1, by 0.57 eV in PBEsol. Its other charges were started only there, and on another site its levels may differ.", "VASP then ran HSE06 on two of the defect's structures and on the perfect cell, with the atoms held. Those are the states that were stable in r²SCAN or might become so, and the hybrid hasn't tested any other charge. The valence-band top is the perfect cell's highest level, moved by r²SCAN's step from its k-point to the true top, and the gap of 6.6 eV is HSE06's by our DFT code.", "As the Fermi level rises through the gap, the defect's charge goes from 0 to −1. (0/−1) lies 0.79 eV above the valence-band top and 5.85 eV below the conduction-band bottom. No positive state was found to be stable in the gap (but no starting structure put a second hole into the first one's distortion).", "Counting from the valence-band top, the study from r²SCAN's energies, in the same gap, has (0/−1) at 1.50 eV. That study's energy at a charge of 0 isn't plain r²SCAN's, whose self-interaction tends to spread a carrier. The trapped hole's energy is taken from its orbital, as calculated in the same structure without that carrier.", "At a charge of −1, it has 3 O at 1.83 to 2.16 Å, where Ca had 6 O at 2.23 to 2.62 Å (of which 3 O are now 3.35 to 3.52 Å away), and lies 1.0 Å off the site. At a charge of 0, with one unpaired electron and 88% of the atoms' spin on two O, it has 3 O at 1.95 to 2.20 Å, where Ca had 6 O at 2.23 to 2.62 Å (of which 3 O are now 2.88 to 3.20 Å away), and lies 0.5 Å off the site.", "With self-interaction taken out, the study in r²SCAN traps a hole 1.50 eV from the valence-band top, at a charge of 0. Methods can differ by half an eV or more on such a carrier, even on one structure.", "HSE06 often makes so wide a gap too narrow, by a few tenths of an eV or, in the widest, by over 2 eV, so levels may lie further from one edge or both than is given, and one just inside the true gap may be missed.", "The remaining notes are on the crystal's structure and ground state.", "The crystal lies 14 meV per atom above another structure of this formula, a measured one (COD 9014595) in space group Pnma."]}, "run_times": {"this_property": ["Our DFT code, r²SCAN single point (28 atoms, 30 k-points): 12 s on 4 vCPUs (AMD EPYC).", "Our DFT code, HSE06 single point (28 atoms, 18 k-points): 55 s on 16 vCPUs (AMD EPYC).", "Our DFT code, r²SCAN single point with band energies (28 atoms, 72 k-points, bands at 4 k-points): 8 s on 16 vCPUs (AMD EPYC).", "Our DFT code, r²SCAN DFPT Γ-point phonons, permittivity and Born charges with their ground state (28 atoms, 30 k-points, further k-points of its own for the field's response): 61 s on 16 vCPUs (AMD EPYC).", "pydefect, finite-size charge corrections, 19 runs: 2 to 4 s each on 4 vCPUs, summing to 56 s.", "Its runs, timed or not, include those on the perfect crystal, and the semilocal search for the defect's structures."]}}